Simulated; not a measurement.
{"material": "amorphous Ho₀.₈Mg₀.₂O₁.₄ on InGaP₂", "family": "amorphous insulators on silicon, germanium and other cubic channels", "design": {"channel": "InGaP2", "host": "Ho", "guest": "Mg", "share": 0.2, "nitrogen": 0}, "what": "one periodic stack of amorphous Ho₀.₈Mg₀.₂O₁.₄ and InGaP₂(001), with two interfaces", "formula": "Ga24Ho44In24Mg11O89P40", "method": "A stack is periodic, with two abrupt interfaces on InGaP₂(001), and has no native oxide, interlayer, hydrogen or fixed charge. Both of the channel's faces end in Ga and In. The insulator has just enough extra anions to take the electrons of the faces' cut bonds. The channel is an unstrained, ordered cell of eight atoms, and not a random alloy. The insulator was melted and quenched between the faces by the learned potential PET-MAD, with every mass set to 25 u, under restraints that keep the channel whole, its back bonds free of anions, the anions apart and the film unpolarised. Then r²SCAN relaxed it for up to about eight steps at one k-point, with the channel's inner planes held, and lined up the two sides by the potentials at their atoms. The insulator's edges are medians over 6 cells of the glass alone, which PET-MAD quenched and r²SCAN relaxed. They are from PBE0 with 1/ε∞ of exact exchange, in one snapshot of PET-MAD's zero-point and 300 K vibrations. The channel's edges are HSE06's at r²SCAN's lattice, with the valence edge raised as spin–orbit coupling raises r²SCAN's. The code is our DFT code, but for the channel's lattice and spin–orbit shift and the glass's ε∞, which are VASP's.", "check_against_measurements": {"summary": "This method failed its check, against internal photoemission from one group on 12 channels and photoemission from seven groups on silicon. Between channels, a change in the insulator's conduction edge over the channel's valence edge was 0.68 eV off (root mean square), where 0.5 was allowed and predicting no change gives 0.70. A change of insulator was 0.69 eV off for electrons, against 0.64, and 0.87 for holes, against 0.92. Without silica, both were about twice as far off as predicting no change. Against internal photoemission, the conduction edges of insulators other than silica lay 0.5 eV too low on silicon, on average, and 0.5 eV too high on germanium. Barriers for holes were 0.7 eV too high on average, and Al₂O₃'s and HfO₂'s on silicon 0.9 to 2.3 eV too high. Nine of the alloy channels weren't compared, SiGe among them. The channel's gap, which the barrier for electrons subtracts, is unchecked, as are the density, the permittivity and the bonds.", "properties": {}}, "known_limit": "Where our DFT code holds a lanthanide's 4f shell in the core, it uses pslibrary's PAW files with an added f projector. That projector was set by agreement with VASP, so a repeat in VASP isn't wholly independent.", "caveats": ["The potential feels no long-range field, and it sets where the ions near the interface end up, and so the interface's dipole. Melting eight pairs again in r²SCAN moved their mean barriers by up to 0.7 eV, and the standard errors leave that out.", "A stack has a gap if r²SCAN gives it over 0.3 eV at its one k-point. The others are averaged in, and the mean is unsound if they are the majority.", "The learned potential treated Ho as Y. DFT has Ho with its 4f shell in the core, so the edges leave out any 4f levels.", "By our own rule, a cell is partly crystallised if its cations' strongest Bragg peak is over half a perfect crystal's. Glassy ones have 0.15 to 0.4 of it, and some lie between.", "The hybrid's gaps of these glasses can miss those of real films by about 2 eV either way. Silica's is 9.9 eV against a measured 8.9 (Afanas'ev and Stesmans, 2000)."], "this_stack": {"electron_barrier_ev": 1.187, "hole_barrier_ev": 2.61, "r2scan_gap_at_one_k_point_ev": 2.01}, "mean_of_all_stacks": {"electron_barrier_ev": 1.529, "hole_barrier_ev": 2.268, "percent_with_a_gap": 100.0}, "partly_crystallised": false, "strongest_bragg_peak_of_the_cations": 0.265, "mean_atom_of_the_channel_faces": {"bonds_to_insulator_anions": 2.312, "bonds_to_insulator_cations": 0.188, "bonds_along_the_face": 0.0, "share_with_under_four_bonds": 0.0}, "largest_force_left_ev_angstrom": 0.261, "quench_ps": 13.8, "structure_from_learned_potential": {"lattice_angstrom": [[11.355, 0.0, 0.0], [0.0, 11.355, 0.0], [0.0, 0.0, 32.289]], "sites_fractional": [["Ga", 0.9997, 0.0039, 0.4336], ["In", 0.3007, 0.2906, 0.4469], ["Ga", 0.0056, 0.5033, 0.4413], ["In", 0.3046, 0.7857, 0.4446], ["Ga", 0.5058, 0.0174, 0.4394], ["In", 0.7606, 0.2568, 0.445], ["Ga", 0.5067, 0.5051, 0.4297], ["In", 0.7327, 0.7252, 0.4428], ["P", 0.1289, 0.3761, 0.4017], ["P", 0.3885, 0.1391, 0.3971], ["P", 0.1285, 0.8708, 0.3997], ["P", 0.3852, 0.6349, 0.3927], ["P", 0.627, 0.3708, 0.3952], ["P", 0.8871, 0.1356, 0.3942], ["P", 0.6144, 0.872, 0.3988], ["P", 0.8908, 0.6294, 0.3975], ["Ga", 0.0062, 0.2555, 0.3525], ["In", 0.2529, 0.0052, 0.3534], ["Ga", 0.0056, 0.7528, 0.3531], ["In", 0.2491, 0.5026, 0.352], ["Ga", 0.5053, 0.2519, 0.3513], ["In", 0.75, 0.0006, 0.3536], ["Ga", 0.5045, 0.7541, 0.3506], ["In", 0.7572, 0.5042, 0.352], ["P", 0.1144, 0.125, 0.3077], ["P", 0.3856, 0.375, 0.3077], ["P", 0.1144, 0.625, 0.3077], ["P", 0.3856, 0.875, 0.3077], ["P", 0.6144, 0.125, 0.3077], ["P", 0.8856, 0.375, 0.3077], ["P", 0.6144, 0.625, 0.3077], ["P", 0.8856, 0.875, 0.3077], ["Ga", 0.0, 0.0, 0.2637], ["In", 0.25, 0.25, 0.2637], ["Ga", 0.0, 0.5, 0.2637], ["In", 0.25, 0.75, 0.2637], ["Ga", 0.5, 0.0, 0.2637], ["In", 0.75, 0.25, 0.2637], ["Ga", 0.5, 0.5, 0.2637], ["In", 0.75, 0.75, 0.2637], ["P", 0.1144, 0.375, 0.2198], ["P", 0.3856, 0.125, 0.2198], ["P", 0.1144, 0.875, 0.2198], ["P", 0.3856, 0.625, 0.2198], ["P", 0.6144, 0.375, 0.2198], ["P", 0.8856, 0.125, 0.2198], ["P", 0.6144, 0.875, 0.2198], ["P", 0.8856, 0.625, 0.2198], ["Ga", 0.0, 0.25, 0.1758], ["In", 0.25, 0.0, 0.1758], ["Ga", 0.0, 0.75, 0.1758], ["In", 0.25, 0.5, 0.1758], ["Ga", 0.5, 0.25, 0.1758], ["In", 0.75, 0.0, 0.1758], ["Ga", 0.5, 0.75, 0.1758], ["In", 0.75, 0.5, 0.1758], ["P", 0.1144, 0.125, 0.1319], ["P", 0.3856, 0.375, 0.1319], ["P", 0.1144, 0.625, 0.1319], ["P", 0.3856, 0.875, 0.1319], ["P", 0.6144, 0.125, 0.1319], ["P", 0.8856, 0.375, 0.1319], ["P", 0.6144, 0.625, 0.1319], ["P", 0.8856, 0.875, 0.1319], ["Ga", 0.0035, 0.9961, 0.0876], ["In", 0.258, 0.2421, 0.0863], ["Ga", 0.0015, 0.4993, 0.0876], ["In", 0.251, 0.751, 0.0868], ["Ga", 0.4993, 0.9995, 0.0884], ["In", 0.7492, 0.2498, 0.0866], ["Ga", 0.5046, 0.4952, 0.0888], ["In", 0.755, 0.7427, 0.088], ["P", 0.1305, 0.3851, 0.0443], ["P", 0.3774, 0.0997, 0.0408], ["P", 0.1198, 0.8792, 0.0414], ["P", 0.3923, 0.6215, 0.0455], ["P", 0.6144, 0.3743, 0.0416], ["P", 0.8852, 0.1187, 0.0413], ["P", 0.6209, 0.8768, 0.0458], ["P", 0.8797, 0.6105, 0.0423], ["Ga", 0.0129, 0.2546, 0.0068], ["In", 0.2068, 0.013, 0.9827], ["Ga", 0.0057, 0.7392, 0.0043], ["In", 0.2852, 0.4874, 0.9961], ["Ga", 0.4911, 0.2364, 0.0048], ["In", 0.7813, 0.9577, 0.9985], ["Ga", 0.5134, 0.7433, 0.0048], ["In", 0.7304, 0.5085, 0.9895], ["O", 0.3297, 0.7435, 0.5897], ["O", 0.3076, 0.2982, 0.8889], ["O", 0.6699, 0.6769, 0.6605], ["O", 0.3655, 0.6941, 0.8765], ["O", 0.0759, 0.0876, 0.4744], ["Mg", 0.2352, 0.257, 0.944], ["O", 0.5766, 0.1731, 0.9578], ["O", 0.6807, 0.9232, 0.9457], ["O", 0.3378, 0.4854, 0.8173], ["O", 0.4358, 0.4501, 0.6492], ["O", 0.6344, 0.6741, 0.8837], ["Ho", 0.7517, 0.212, 0.6562], ["Ho", 0.4891, 0.331, 0.9148], ["O", 0.3679, 0.87, 0.6691], ["O", 0.8441, 0.6527, 0.5842], ["Ho", 0.1676, 0.178, 0.6252], ["O", 0.8234, 0.3122, 0.8823], ["Ho", 0.2434, 0.4863, 0.8788], ["Mg", 0.2839, 0.8961, 0.6152], ["Mg", 0.7306, 0.7738, 0.555], ["O", 0.9002, 0.8319, 0.973], ["O", 0.1918, 0.9296, 0.7426], ["O", 0.9039, 0.3952, 0.4677], ["O", 0.8154, 0.5601, 0.827], ["O", 0.3613, 0.6943, 0.4984], ["Ho", 0.7773, 0.2343, 0.9453], ["Mg", 0.2211, 0.755, 0.8267], ["Ho", 0.5173, 0.9957, 0.6874], ["Ho", 0.7402, 0.8613, 0.6646], ["Mg", 0.735, 0.7289, 0.8361], ["O", 0.2356, 0.5409, 0.7238], ["O", 0.5668, 0.6951, 0.564], ["Ho", 0.2355, 0.733, 0.9312], ["Ho", 0.937, 0.0304, 0.5964], ["O", 0.5436, 0.4557, 0.8628], ["O", 0.8882, 0.9167, 0.4619], ["O", 0.0821, 0.4333, 0.8396], ["O", 0.7236, 0.0477, 0.6891], ["O", 0.4723, 0.9734, 0.8705], ["O", 0.3641, 0.992, 0.5686], ["Ho", 0.9929, 0.6444, 0.8382], ["Ho", 0.013, 0.6027, 0.7225], ["O", 0.1122, 0.3875, 0.9255], ["O", 0.3259, 0.0865, 0.9376], ["O", 0.8121, 0.2714, 0.7196], ["O", 0.6062, 0.7517, 0.7989], ["O", 0.1024, 0.7507, 0.6853], ["O", 0.0877, 0.8703, 0.8365], ["Mg", 0.4903, 0.6609, 0.9215], ["O", 0.6188, 0.9267, 0.537], ["Ho", 0.4461, 0.833, 0.5369], ["O", 0.9331, 0.372, 0.5554], ["Ho", 0.7622, 0.0093, 0.5023], ["Ho", 0.7313, 0.302, 0.5572], ["Mg", 0.4736, 0.2997, 0.6214], ["O", 0.7025, 0.2678, 0.7988], ["O", 0.1381, 0.6553, 0.88], ["Ho", 0.4156, 0.4764, 0.7154], ["O", 0.8231, 0.195, 0.505], ["O", 0.6923, 0.0109, 0.8083], ["Ho", 0.6355, 0.6756, 0.7346], ["O", 0.5791, 0.4908, 0.7631], ["Ho", 0.2809, 0.753, 0.7258], ["Ho", 0.7616, 0.0989, 0.7522], ["Ho", 0.9685, 0.4075, 0.6203], ["O", 0.661, 0.3952, 0.9409], ["O", 0.0547, 0.5798, 0.4908], ["Mg", 0.9987, 0.4952, 0.9539], ["Ho", 0.0168, 0.2416, 0.7164], ["Ho", 0.0165, 0.253, 0.5077], ["O", 0.9955, 0.421, 0.747], ["O", 0.3897, 0.9367, 0.4735], ["O", 0.1426, 0.9015, 0.9345], ["O", 0.4251, 0.4159, 0.4702], ["O", 0.8705, 0.9066, 0.5512], ["Ho", 0.0188, 0.2848, 0.8771], ["Ho", 0.7972, 0.4312, 0.7664], ["Ho", 0.5007, 0.9308, 0.8011], ["Ho", 0.1831, 0.4223, 0.7789], ["O", 0.1334, 0.9763, 0.6237], ["O", 0.1417, 0.2261, 0.7708], ["Ho", 0.5167, 0.5479, 0.5221], ["O", 0.8534, 0.0924, 0.9036], ["O", 0.7632, 0.3872, 0.6223], ["Ho", 0.5099, 0.3437, 0.8061], ["Ho", 0.205, 0.0273, 0.5214], ["O", 0.2503, 0.2332, 0.5057], ["Ho", 0.0057, 0.7127, 0.623], ["O", 0.9315, 0.5675, 0.6578], ["O", 0.1342, 0.8356, 0.5226], ["O", 0.1765, 0.1321, 0.6909], ["O", 0.6163, 0.6541, 0.9713], ["Ho", 0.2662, 0.4665, 0.6164], ["Mg", 0.3669, 0.3122, 0.5419], ["Ho", 0.3055, 0.1406, 0.7448], ["Ho", 0.8701, 0.5412, 0.5238], ["O", 0.3752, 0.3184, 0.755], ["Ho", 0.7044, 0.1451, 0.8529], ["O", 0.0745, 0.1335, 0.5607], ["Mg", 0.9616, 0.8225, 0.5067], ["O", 0.4864, 0.0613, 0.7484], ["O", 0.5962, 0.6077, 0.4618], ["Ho", 0.0749, 0.9521, 0.6904], ["O", 0.6923, 0.4674, 0.5301], ["O", 0.0997, 0.1117, 0.8629], ["O", 0.9572, 0.0607, 0.7444], ["O", 0.8098, 0.7178, 0.5014], ["O", 0.1027, 0.6572, 0.7842], ["O", 0.9527, 0.1944, 0.6444], ["O", 0.1022, 0.6358, 0.9736], ["O", 0.8682, 0.7873, 0.8712], ["Ho", 0.4993, 0.9815, 0.9359], ["Ho", 0.7305, 0.4856, 0.883], ["Ho", 0.3252, 0.1115, 0.8678], ["O", 0.8201, 0.6075, 0.7389], ["O", 0.585, 0.9007, 0.627], ["O", 0.5349, 0.2598, 0.5637], ["O", 0.6271, 0.8595, 0.7188], ["O", 0.4516, 0.6626, 0.7043], ["O", 0.1302, 0.3598, 0.6493], ["O", 0.1094, 0.5723, 0.5918], ["Ho", 0.2052, 0.6447, 0.5353], ["O", 0.3048, 0.0516, 0.8057], ["Ho", 0.4731, 0.6309, 0.827], ["O", 0.6299, 0.0999, 0.4624], ["Ho", 0.7668, 0.7524, 0.9289], ["O", 0.3623, 0.7706, 0.7901], ["Mg", 0.7652, 0.5648, 0.6312], ["Ho", 0.5586, 0.0626, 0.5849], ["O", 0.9206, 0.8874, 0.6458], ["O", 0.1102, 0.1675, 0.9727], ["Ho", 0.108, 0.0234, 0.7959], ["O", 0.345, 0.5499, 0.9387], ["O", 0.906, 0.3463, 0.9764], ["O", 0.3745, 0.3259, 0.976], ["O", 0.3118, 0.2802, 0.5997], ["Ho", 0.9999, 0.9492, 0.8917], ["O", 0.5416, 0.1609, 0.6469], ["O", 0.5221, 0.2105, 0.8612], ["O", 0.4263, 0.8025, 0.9587], ["O", 0.752, 0.1211, 0.5911], ["O", 0.8437, 0.5673, 0.9356], ["Ho", 0.4874, 0.7238, 0.6369], ["O", 0.3412, 0.4873, 0.5529]]}, "structure_after_r2scan": {"lattice_angstrom": [[11.355, 0.0, 0.0], [0.0, 11.355, 0.0], [0.0, 0.0, 32.289]], "sites_fractional": [["Ga", 0.9911, 0.0015, 0.4364], ["In", 0.2917, 0.2887, 0.4486], ["Ga", 0.9994, 0.5055, 0.4441], ["In", 0.3037, 0.7818, 0.4447], ["Ga", 0.5036, 0.0128, 0.4389], ["In", 0.7487, 0.2469, 0.4459], ["Ga", 0.4998, 0.503, 0.4318], ["In", 0.7228, 0.7236, 0.4438], ["P", 0.1234, 0.3779, 0.4031], ["P", 0.3848, 0.1391, 0.3982], ["P", 0.1242, 0.8701, 0.4018], ["P", 0.3829, 0.6333, 0.3928], ["P", 0.6215, 0.3698, 0.3966], ["P", 0.8839, 0.135, 0.3953], ["P", 0.6116, 0.8702, 0.398], ["P", 0.8856, 0.6303, 0.399], ["Ga", 0.0045, 0.2549, 0.3532], ["In", 0.2501, 0.0029, 0.3544], ["Ga", 0.0035, 0.7517, 0.3538], ["In", 0.2464, 0.5, 0.3525], ["Ga", 0.5025, 0.2505, 0.3516], ["In", 0.7493, 0.9992, 0.3537], ["Ga", 0.5025, 0.752, 0.3504], ["In", 0.7552, 0.5021, 0.353], ["P", 0.1144, 0.125, 0.3077], ["P", 0.3856, 0.375, 0.3077], ["P", 0.1144, 0.625, 0.3077], ["P", 0.3856, 0.875, 0.3077], ["P", 0.6144, 0.125, 0.3077], ["P", 0.8856, 0.375, 0.3077], ["P", 0.6144, 0.625, 0.3077], ["P", 0.8856, 0.875, 0.3077], ["Ga", 0.0, 0.0, 0.2637], ["In", 0.25, 0.25, 0.2637], ["Ga", 0.0, 0.5, 0.2637], ["In", 0.25, 0.75, 0.2637], ["Ga", 0.5, 0.0, 0.2637], ["In", 0.75, 0.25, 0.2637], ["Ga", 0.5, 0.5, 0.2637], ["In", 0.75, 0.75, 0.2637], ["P", 0.1144, 0.375, 0.2198], ["P", 0.3856, 0.125, 0.2198], ["P", 0.1144, 0.875, 0.2198], ["P", 0.3856, 0.625, 0.2198], ["P", 0.6144, 0.375, 0.2198], ["P", 0.8856, 0.125, 0.2198], ["P", 0.6144, 0.875, 0.2198], ["P", 0.8856, 0.625, 0.2198], ["Ga", 0.0, 0.25, 0.1758], ["In", 0.25, 0.0, 0.1758], ["Ga", 0.0, 0.75, 0.1758], ["In", 0.25, 0.5, 0.1758], ["Ga", 0.5, 0.25, 0.1758], ["In", 0.75, 0.0, 0.1758], ["Ga", 0.5, 0.75, 0.1758], ["In", 0.75, 0.5, 0.1758], ["P", 0.1144, 0.125, 0.1319], ["P", 0.3856, 0.375, 0.1319], ["P", 0.1144, 0.625, 0.1319], ["P", 0.3856, 0.875, 0.1319], ["P", 0.6144, 0.125, 0.1319], ["P", 0.8856, 0.375, 0.1319], ["P", 0.6144, 0.625, 0.1319], ["P", 0.8856, 0.875, 0.1319], ["Ga", 0.999, 0.9988, 0.0868], ["In", 0.2533, 0.2455, 0.0857], ["Ga", 0.9982, 0.5021, 0.0865], ["In", 0.2485, 0.7528, 0.0864], ["Ga", 0.4988, 0.0001, 0.0873], ["In", 0.7474, 0.2498, 0.0861], ["Ga", 0.5012, 0.4972, 0.0883], ["In", 0.7485, 0.7515, 0.0862], ["P", 0.1234, 0.3853, 0.0427], ["P", 0.3693, 0.0994, 0.0407], ["P", 0.114, 0.8796, 0.0405], ["P", 0.3865, 0.6214, 0.0449], ["P", 0.6083, 0.3732, 0.0412], ["P", 0.8792, 0.1169, 0.0407], ["P", 0.6226, 0.8895, 0.0422], ["P", 0.8736, 0.6154, 0.0408], ["Ga", 0.0009, 0.2546, 0.0056], ["In", 0.191, 0.0097, 0.9802], ["Ga", 0.0001, 0.7432, 0.0017], ["In", 0.2727, 0.4949, 0.9935], ["Ga", 0.477, 0.2408, 0.0043], ["In", 0.7836, 0.9763, 0.9846], ["Ga", 0.5081, 0.7487, 0.0059], ["In", 0.7202, 0.5102, 0.9897], ["O", 0.3178, 0.7491, 0.5897], ["O", 0.2915, 0.2953, 0.8888], ["O", 0.6565, 0.6896, 0.6621], ["O", 0.3609, 0.7135, 0.879], ["O", 0.0596, 0.0879, 0.4783], ["Mg", 0.2226, 0.2552, 0.9439], ["O", 0.5617, 0.174, 0.9585], ["O", 0.6548, 0.8993, 0.9468], ["O", 0.309, 0.4963, 0.8184], ["O", 0.4104, 0.4363, 0.6524], ["O", 0.6262, 0.6673, 0.8854], ["Ho", 0.7429, 0.2112, 0.6585], ["Ho", 0.4643, 0.3589, 0.9138], ["O", 0.3516, 0.875, 0.6687], ["O", 0.8362, 0.641, 0.5846], ["Ho", 0.1427, 0.1769, 0.628], ["O", 0.7954, 0.2986, 0.8858], ["Ho", 0.2138, 0.4803, 0.8788], ["Mg", 0.2652, 0.8988, 0.6152], ["Mg", 0.7193, 0.771, 0.5572], ["O", 0.9009, 0.8347, 0.9658], ["O", 0.1589, 0.9195, 0.7505], ["O", 0.898, 0.3957, 0.4699], ["O", 0.8119, 0.5625, 0.8282], ["O", 0.348, 0.6937, 0.5009], ["Ho", 0.7503, 0.2471, 0.9494], ["Mg", 0.1845, 0.8088, 0.8009], ["Ho", 0.4936, 0.0084, 0.6879], ["Ho", 0.7199, 0.8722, 0.6731], ["Mg", 0.7188, 0.7179, 0.8371], ["O", 0.214, 0.549, 0.7229], ["O", 0.5528, 0.6983, 0.5663], ["Ho", 0.2239, 0.7365, 0.9275], ["Ho", 0.9205, 0.0265, 0.6002], ["O", 0.5281, 0.4663, 0.8585], ["O", 0.8784, 0.9166, 0.4652], ["O", 0.0638, 0.4187, 0.8394], ["O", 0.6957, 0.0558, 0.6971], ["O", 0.5038, 0.0032, 0.8796], ["O", 0.3522, 0.9936, 0.5696], ["Ho", 0.9819, 0.6716, 0.8407], ["Ho", 0.9991, 0.6115, 0.7235], ["O", 0.0973, 0.3857, 0.9264], ["O", 0.3117, 0.0829, 0.9359], ["O", 0.8035, 0.2823, 0.7191], ["O", 0.5939, 0.7362, 0.7979], ["O", 0.0898, 0.7591, 0.6846], ["O", 0.0582, 0.8729, 0.8371], ["Mg", 0.4806, 0.6681, 0.9226], ["O", 0.607, 0.9293, 0.5395], ["Ho", 0.4335, 0.8376, 0.5373], ["O", 0.9158, 0.3751, 0.5564], ["Ho", 0.754, 0.0077, 0.5058], ["Ho", 0.7184, 0.3049, 0.5609], ["Mg", 0.4532, 0.2939, 0.623], ["O", 0.6851, 0.2836, 0.7954], ["O", 0.1087, 0.6401, 0.8867], ["Ho", 0.3905, 0.4757, 0.7165], ["O", 0.8083, 0.1955, 0.508], ["O", 0.6695, 0.0177, 0.8071], ["Ho", 0.6135, 0.6655, 0.7334], ["O", 0.5512, 0.4949, 0.7591], ["Ho", 0.27, 0.7523, 0.7184], ["Ho", 0.7502, 0.1247, 0.7572], ["Ho", 0.9556, 0.4376, 0.6178], ["O", 0.6372, 0.4065, 0.9398], ["O", 0.0411, 0.5869, 0.494], ["Mg", 0.9896, 0.5003, 0.9538], ["Ho", 0.0, 0.2494, 0.7154], ["Ho", 0.9963, 0.254, 0.5099], ["O", 0.9818, 0.4307, 0.7462], ["O", 0.3944, 0.9272, 0.4729], ["O", 0.1294, 0.9014, 0.9308], ["O", 0.4149, 0.4163, 0.4721], ["O", 0.8571, 0.8998, 0.555], ["Ho", 0.9877, 0.2889, 0.8802], ["Ho", 0.7932, 0.4392, 0.7679], ["Ho", 0.5136, 0.9106, 0.7863], ["Ho", 0.1614, 0.4235, 0.7803], ["O", 0.1123, 0.9742, 0.6257], ["O", 0.1117, 0.2326, 0.7711], ["Ho", 0.5002, 0.5505, 0.5239], ["O", 0.8124, 0.0746, 0.9261], ["O", 0.7567, 0.3895, 0.6249], ["Ho", 0.5025, 0.3504, 0.8045], ["Ho", 0.1838, 0.0335, 0.5263], ["O", 0.2399, 0.2288, 0.5071], ["Ho", 0.9906, 0.7261, 0.625], ["O", 0.9172, 0.5848, 0.6597], ["O", 0.1199, 0.8385, 0.5283], ["O", 0.1627, 0.1293, 0.6937], ["O", 0.6057, 0.6545, 0.9723], ["Ho", 0.2489, 0.4598, 0.6181], ["Mg", 0.3525, 0.3101, 0.5439], ["Ho", 0.2769, 0.144, 0.7514], ["Ho", 0.8503, 0.539, 0.5227], ["O", 0.3495, 0.3212, 0.7581], ["Ho", 0.6571, 0.1113, 0.8634], ["O", 0.0546, 0.1346, 0.5639], ["Mg", 0.9496, 0.8174, 0.5096], ["O", 0.4485, 0.0581, 0.7489], ["O", 0.5845, 0.6084, 0.4643], ["Ho", 0.0545, 0.9589, 0.6947], ["O", 0.6739, 0.466, 0.5319], ["O", 0.9978, 0.1086, 0.8602], ["O", 0.9373, 0.0711, 0.7454], ["O", 0.7943, 0.7174, 0.5031], ["O", 0.0784, 0.6714, 0.783], ["O", 0.9365, 0.1669, 0.651], ["O", 0.1017, 0.6353, 0.9742], ["O", 0.8465, 0.7936, 0.8717], ["Ho", 0.4866, 0.984, 0.9455], ["Ho", 0.7155, 0.482, 0.8814], ["Ho", 0.3458, 0.1173, 0.8694], ["O", 0.7997, 0.6107, 0.7384], ["O", 0.5749, 0.9093, 0.6317], ["O", 0.5211, 0.2578, 0.5662], ["O", 0.5867, 0.8613, 0.7247], ["O", 0.4336, 0.6578, 0.6986], ["O", 0.0993, 0.3571, 0.6488], ["O", 0.0968, 0.5776, 0.5956], ["Ho", 0.193, 0.6517, 0.5389], ["O", 0.2553, 0.0701, 0.8141], ["Ho", 0.4396, 0.6371, 0.8271], ["O", 0.6279, 0.0937, 0.4628], ["Ho", 0.7524, 0.7429, 0.9303], ["O", 0.3503, 0.7751, 0.7829], ["Mg", 0.751, 0.5725, 0.6345], ["Ho", 0.5481, 0.064, 0.5865], ["O", 0.8969, 0.8892, 0.6506], ["O", 0.095, 0.1653, 0.9703], ["Ho", 0.0647, 0.0452, 0.8011], ["O", 0.3423, 0.5379, 0.9336], ["O", 0.8933, 0.3496, 0.9762], ["O", 0.3612, 0.3281, 0.9753], ["O", 0.2892, 0.2754, 0.6013], ["Ho", 0.9711, 0.9422, 0.8953], ["O", 0.5302, 0.1616, 0.6478], ["O", 0.5069, 0.2288, 0.8603], ["O", 0.4093, 0.8023, 0.9616], ["O", 0.74, 0.1223, 0.5937], ["O", 0.8316, 0.5611, 0.9339], ["Ho", 0.4759, 0.7356, 0.6361], ["O", 0.3277, 0.4865, 0.5561]]}, "definitions": "The barrier for holes is the channel's valence edge less the insulator's, and that for electrons is the insulator's conduction edge less the channel's. By our own rule, the glass's valence edge passes over one filled level for every 20 anions, which in oxides usually puts it 0.2 to 0.7 eV under the highest, and with nitrogen can put it further. Its conduction edge passes over up to as many empty levels that are spread over fewer than ten atoms.", "run_times": ["r²SCAN and HSE06 on the channel's crystal in our DFT code (8 atoms): 85 s on 16 vCPUs (Intel Xeon).", "melt, quench and vibrations of the glass with PET-MAD, 6 runs (96 atoms): 2,097 to 2,269 s each on 4 vCPUs (AMD EPYC).", "r²SCAN relaxation of the glass in our DFT code, 6 runs (96 atoms): 159 to 486 s each on 16 vCPUs (AMD EPYC, Intel Xeon).", "levels of the glass in our DFT code, once with HSE06 and twice with dielectric-dependent PBE0, 6 runs (96 atoms): 196 to 434 s each on 16 vCPUs (AMD EPYC, Intel Xeon).", "melt and quench of the insulator on the channel with PET-MAD, 10 runs (232 atoms): 921 to 1,256 s each on 16 vCPUs (AMD EPYC).", "r²SCAN relaxation of the stack in our DFT code, 10 runs (232 atoms): 219 to 548 s each on 16 vCPUs (AMD EPYC, Intel Xeon)."]}